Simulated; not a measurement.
{"film": "amorphous Ta₃N₅", "gas": "H₂", "method": "Plane-wave PAW DFT in VASP 6.6.1, at Γ, in fixed periodic cells with one neutral molecule or atom of the gas. The learned potential PET-MAD-S 1.6, with D3, proposed the sites and paths, and chose the optimiser's steps. Any structure here was then relaxed on r²SCAN+rVV10's own forces, with a cutoff of 400 eV and VASP's standard PAW datasets for most non-metals. Those settings also gave the vibrations, and leave multiple bonds such as N₂'s about 1% too long. Energies are single points at those structures, with more accurate datasets and a cutoff of 600 eV, in r²SCAN+rVV10, rev-vdW-DF2, PBE0-D3(BJ) and r²SCAN. The last lacks long-range dispersion, and any of them may prefer another site or path than the first's. Spin is assumed to be absent. Energies have no zero-point or thermal term, unless they say so.", "cells": "The film is modelled by 5 periodic cells, with no surface, which were chosen from 8 for a low energy and a wide gap. They were quenched from the melt, with springs to keep hot anions from pairing: 3 by the learned potential NEP89, under 1 GPa, at a median of about 40 K/ps and 2 by the learned potential PET-MAD-S 1.6 at a median of about 300 K/ps. The learned potential PET-MAD-S 1.6 then annealed each briefly and kept whichever of 230 or more local disturbances lowered it, and r²SCAN+rVV10 relaxed it to zero stress. This case tried 5 of them, with their atoms relaxed again in VASP.", "check_against_measurements": "This case has no verdict of its own. r²SCAN+rVV10's medians, with zero-point energy, were compared with measurements by marks that were set beforehand. Plain, melt-quenched amorphous SiO₂ passes, against silica glass. For He, Ne, H₂, O₂, Ar and N₂ the barriers to diffusion are off by 0.11 eV (14%) on average, and the permeabilities, at 200 to 1,000 °C, by a factor of 5. With Kr too, the permeabilities' activation energies are off by 0.16 eV (19%). Ar's barriers are too high, and O₂'s and N₂'s too low. SiO₂ of ordinary density that was built by bond switching is too open: its permeabilities are about 30 times too high, and their activation energies just miss their mark of 25%. A looser set of four barriers to diffusion, whose real films may differ from these cells, is off by 44%, and misses its mark of 35%. He's in amorphous ZrSiO₄ is within 1%, and water's is too low by under 10% in SiO₂ and by about a quarter in porous SiCOH, but H₂'s in hydrogenated carbon is six times too high. Against membranes that probably have pores or defects, with no mark, the activation energies of He and H₂ in SiC:H are six to eight times too high, and in the most methylated SiCOH, He's is about 20% too high and CO₂'s a third of the measured one. So a deposited film may pass a gas far more easily than these cells do.", "known_errors": "These are of the barrier to permeation in r²SCAN+rVV10, with percentages of the values' mean size. A case's cells scatter by 0.42 eV (37%) on average, as a standard deviation, so a median of five is itself rough. In cells of 22 films, nearly all of light elements, eight k-points or single points in a second code (our DFT code) each moved it by under 0.01 eV (under 1%) on average. Relaxing at the final settings moved it by 0.02 eV (1%), mostly through one cell that fell by a fifth. In the learned potential, eight copies of the cell with one molecule lowered it by 0.04 eV (3%) on average, and by up to 0.12 eV, in the 20 that converged. A harder search from another seed gave the same value, to 0.03 eV, in 24 of 28 cells, a lower one in two, a higher one in one, and no path in one. ", "film_alone": {"atoms_in_a_cell": {"N": 70, "Ta": 42}, "density_g_per_cm3": 10.25, "median_gap_at_Γ_eV": {"r²SCAN+rVV10": 1.62, "rev-vdW-DF2": 1.36, "PBE0-D3(BJ)": 3.0, "r²SCAN": 1.63}}, "definitions": "A cell's path is the lowest that was found on which the gas can go on without end, in any one direction, through the periodic film. A window is a narrow place between two voids, and a top is a maximum of the energy along a path. The barrier to permeation is the highest top's energy minus the free gas's, and is negative where the whole path lies below that. The barrier to diffusion is that top's energy minus the cell's lowest site's, for a gas that has come to equilibrium among the sites. The gas has to stay whole, with no new covalent bond, though it may bind to a metal's ion, and H₂O, NH₃, HF and H₂ to any cation. Nothing here includes pinholes, cracks, grain boundaries, pores wider than a cell or transport after a reaction, any of which can carry far more in a real film. The potential searched the windows, dropping any hop in which the gas reacts, and it alone shows that a path joins up. DFT converged those of its tops that could be the highest, and their rivals, and then relaxed to both sides of the highest. A ring is a loop of the film's bonds at that top. The gas is followed in straight lines from the top to the minima on both sides, and may cross the smallest ring well before or after the top, which counts only if that ring is still whole. A larger ring is also named if one was found around the gas at the top. A top's lowest vibration is taken for the one along the path, and is left out. The gas's vibrations are harmonic, with the film held. One whose force constant is negative or under 0.05 eV/Å² is listed as soft, and is raised to that wherever it's used. The film's strain energy is that of its atoms as they stand, with the gas taken away, minus the relaxed film's. Two of the film's atoms count as bonded up to 0.33 Å beyond their covalent radii's sum, but not a metal to a metal, Si or Ge, nor two cations that only share an edge. A bond is listed as broken or made only if their distance also changes by more than 0.5 Å.", "cells_with_a_value": 2, "doubts": ["Some of these results are doubtful; see the notes after them."], "median_barrier_to_permeation_eV": {"r²SCAN+rVV10": 1.76, "rev-vdW-DF2": 1.79, "PBE0-D3(BJ)": 1.53, "r²SCAN": 1.87}, "methods_with_dispersion_agree_on_that": {"on_the_sign": true, "spread_eV": 0.26, "as_a_percent_of_r²SCAN+rVV10's": 15}, "median_barrier_to_diffusion_eV": {"r²SCAN+rVV10": 1.76, "rev-vdW-DF2": 1.76, "PBE0-D3(BJ)": 1.63, "r²SCAN": 1.74}, "r²SCAN+rVV10's_medians_with_the_gas's_zero-point_energy_eV": {"permeation": 1.94, "diffusion": 1.83}, "rough_permeability": {"about": "By transition-state theory at each cell's highest top alone: (kT/h) × (q_top/q_gas) × exp(−E/kT) × L²/(3V) ÷ RT. E is the barrier to permeation with no zero-point energy, L the path's repeat and V the cell's volume. q_top is the partition function of the gas's vibrations there, less the lowest, and q_gas the free ideal gas's in a unit volume, both from the bottoms of their wells. Every method takes r²SCAN+rVV10's vibrations. For a dilute gas, the flux through a film is this times the difference in pressure, divided by the thickness. It leaves out other paths and tops, tunnelling, the film's own motion and any change in the film on heating. It's therefore uncertain by a power of ten at best, and by many where the barrier is high, the film is cold or the cells differ.", "median_log10_of_mol_per_m_s_Pa": {"25 °C": {"r²SCAN+rVV10": -45.6, "rev-vdW-DF2": -46.2, "PBE0-D3(BJ)": -41.8, "r²SCAN": -47.5}, "200 °C": {"r²SCAN+rVV10": -33.8, "rev-vdW-DF2": -34.2, "PBE0-D3(BJ)": -31.4, "r²SCAN": -35.0}, "400 °C": {"r²SCAN+rVV10": -27.8, "rev-vdW-DF2": -28.1, "PBE0-D3(BJ)": -26.2, "r²SCAN": -28.7}}, "r²SCAN+rVV10's_in_each_cell": {"25 °C": [-49.4, -41.7], "200 °C": [-36.2, -31.4], "400 °C": [-29.5, -26.1]}}, "by_cell": {"cell 2": {"search": "The potential tried 71 windows and relaxed 17 hops among 20 sites, in 17,521 force calls. The path repeats after 11.5 Å. DFT was run at 2 of its 5 tops, and at 1 of rival paths.", "highest_top": {"energy_above_the_free_gas_eV": {"r²SCAN+rVV10": 1.99, "rev-vdW-DF2": 2.03, "PBE0-D3(BJ)": 1.76, "r²SCAN": 2.11}, "r²SCAN+rVV10": {"it_is": "a converged saddle", "zero-point_energy_above_the_free_gas's_eV": 0.18, "gas's_wavenumbers_per_cm": [600, 720, 930, 1080, 4010], "gas's_bonds_Å": [0.758], "nearest_contacts_Å": "H···N 1.89, H···N 1.90, H···N 2.07, H···N 2.14, H···Ta 2.25, H···Ta 2.31", "gas's_Bader_charge": -0.04, "from_its_centre_to_the_untouched_film's_nearest_atom_Å": 1.98, "film's_largest_move_Å": "N 0.21", "film's_strain_energy_eV": 0.34, "film's_bonds_changed": "none", "gas's_atoms_from_its_centre_Å": "H 0.16 -0.23 0.25; H -0.16 0.23 -0.25", "film's_atoms_within_4_Å_of_that_centre": "N -0.87 1.05 1.63; N 0.56 1.73 -1.14; N 0.44 -0.60 -2.05; N 0.01 -1.97 0.98; Ta -0.48 -2.06 -0.89; Ta -1.71 -0.72 1.50; Ta 2.13 0.16 -1.07; N 2.52 0.42 0.77; N -2.32 -1.58 -0.36; Ta -0.21 2.93 0.34; Ta -0.53 1.09 -2.88; N -2.28 0.40 -2.38; N 0.95 0.01 3.50; N -3.43 0.36 1.29; N 1.64 3.06 1.38; N 1.20 -3.01 -2.07; N 3.12 1.68 -1.64; N -2.32 3.14 0.08; Ta -2.66 2.25 1.77; Ta -0.09 1.85 3.46"}}, "barrier_to_diffusion_eV": {"r²SCAN+rVV10": 1.87, "rev-vdW-DF2": 1.88, "PBE0-D3(BJ)": 1.74, "r²SCAN": 1.84}, "the_step_across_that_top_in_r²SCAN+rVV10": {"gas's_move_Å": 2.3, "film's_largest_move_Å": 0.5, "smallest_ring_found_that_the_gas_passes_through": "Ta₄N₄", "top_above_the_minima_on_its_two_sides,_at_the_relaxations'_settings_eV": [0.91, 0.51]}}, "cell 5": {"search": "The potential tried 71 windows and relaxed 77 hops among 42 sites, in 50,712 force calls. The path repeats after 11.4 Å. DFT was run at 3 of its 6 tops, and at 10 of rival paths.", "highest_top": {"energy_above_the_free_gas_eV": {"r²SCAN+rVV10": 1.53, "rev-vdW-DF2": 1.56, "PBE0-D3(BJ)": 1.3, "r²SCAN": 1.64}, "r²SCAN+rVV10": {"it_is": "a converged saddle", "zero-point_energy_above_the_free_gas's_eV": 0.19, "gas's_wavenumbers_per_cm": [490, 690, 1090, 1310, 3810], "gas's_bonds_Å": [0.775], "nearest_contacts_Å": "H···N 1.90, H···Ta 1.98, H···N 2.05, H···N 2.12, H···N 2.34, H···N 2.53", "gas's_Bader_charge": -0.03, "from_its_centre_to_the_untouched_film's_nearest_atom_Å": 1.9, "film's_largest_move_Å": "N 0.40", "film's_strain_energy_eV": 0.48, "film's_bonds_changed": {"made": {"Ta–N": 1}}, "gas's_atoms_from_its_centre_Å": "H -0.19 0.15 -0.30; H 0.19 -0.15 0.30", "film's_atoms_within_4_Å_of_that_centre": "Ta -0.56 -1.73 -0.76; N 1.57 1.41 0.71; N -1.35 -0.10 -1.78; N -0.64 -1.84 1.13; N -1.86 1.70 0.24; Ta -0.34 2.24 1.23; Ta 2.40 0.66 -0.91; N 1.23 -0.83 -2.23; N 0.05 0.69 2.68; N 2.69 -1.30 -0.15; Ta -1.32 -0.89 2.70; Ta -2.32 1.64 -1.65; Ta 0.04 0.48 -3.33; N 1.65 1.91 -2.22; N 0.63 -3.37 -1.07; Ta 2.13 1.10 2.69; N -2.18 -2.56 -1.36; Ta 2.30 -2.42 -1.78; N -2.80 0.42 2.62; N 0.36 3.84 0.36; N -1.02 2.22 -3.10"}}, "barrier_to_diffusion_eV": {"r²SCAN+rVV10": 1.65, "rev-vdW-DF2": 1.63, "PBE0-D3(BJ)": 1.52, "r²SCAN": 1.63}, "the_step_across_that_top_in_r²SCAN+rVV10": {"gas's_move_Å": 3.1, "film's_largest_move_Å": 0.8, "smallest_ring_found_that_the_gas_passes_through": "Ta₄N₄", "top_above_the_minima_on_its_two_sides,_at_the_relaxations'_settings_eV": [0.11, 0.91]}}}, "notes_on_the_results": {"doubts": ["The gas broke up or bonded to the film in 269 of the learned potential's 1124 relaxations to a site, and in r²SCAN+rVV10's runs at 11 of 43 sites and tops. Those runs are left out. Many starts force it into tight places, so that share isn't a likelihood. Such a reaction could hold it more tightly, or carry it through in another form. A path also has to go round any hop in which it reacts, which can make the barrier far higher.", "There is no value in cell 1. r²SCAN+rVV10 was run at 4 of the proposed tops, which left no path whose highest top it had converged. The gas reacted at 3.", "There is no value in cell 3. r²SCAN+rVV10 was run at 6 of the proposed tops, which left no path whose highest top it had converged. The gas reacted at 5.", "There is no value in cell 4. The learned potential found no endless path on which the gas that it was shown stays whole, so DFT had none to try.", "A cell with no path may be one of the higher ones, which would leave the medians too low."]}, "run_times": ["r²SCAN+rVV10 relaxation and vibrations of the free gas, in VASP (2 atoms): 198 s on 16 vCPUs (AMD EPYC).", "single points in r²SCAN+rVV10, then rev-vdW-DF2, then r²SCAN, then PBE0-D3(BJ), in VASP, 13 runs (2 to 114 atoms): 162 to 8,303 s each on 16 vCPUs (AMD EPYC, Intel Xeon).", "r²SCAN+rVV10 relaxation of the film alone, in VASP, 6 runs (112 atoms): 568 to 14,136 s each on 16 vCPUs (AMD EPYC, Intel Xeon).", "the search for sites and paths with the learned potential PET-MAD-S 1.6, 5 runs (114 atoms): 2,914 to 9,945 s each on 16 vCPUs (AMD EPYC, Intel Xeon).", "r²SCAN+rVV10 relaxation of the gas at a site, in VASP, 17 runs (114 atoms): 430 to 2,081 s each on 16 vCPUs (AMD EPYC, Intel Xeon).", "r²SCAN+rVV10 search for the saddle at a top, in VASP, 26 runs (114 atoms): 845 to 7,396 s each on 16 vCPUs (AMD EPYC, Intel Xeon).", "single points in r²SCAN+rVV10, in VASP, 7 runs (112 atoms): 535 to 1,299 s each on 16 vCPUs (AMD EPYC, Intel Xeon).", "r²SCAN+rVV10 vibrations of the gas in the held film, in VASP, 7 runs (114 atoms): 1,296 to 2,980 s each on 16 vCPUs (AMD EPYC, Intel Xeon).", "r²SCAN+rVV10 relaxations from both sides of the highest top, in VASP, 2 runs (114 atoms): 3,256 to 4,706 s each on 16 vCPUs (AMD EPYC, Intel Xeon)."]}